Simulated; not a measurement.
{"formula": "Bi3ScO7", "space_group": "C222_1", "property": "band gap", "method": {"name": "HSE06, without phonons or spin–orbit coupling, but for the values that name the coupling", "program": "dft"}, "notes": ["The change that spin–orbit coupling makes to the gap is from HSE06 made self-consistent with it.", "Coordinates of k are in the reciprocal axes of the conventional cell."], "caution": "The crystal's structure or ground state is in some doubt; see the notes after the results.", "values": {"band_gap_eV": 0.1, "gap_type": "indirect", "valence_top_at": "Γ", "conduction_bottom_at": "zone-boundary point k = (0.5, 0.5, 0)", "least_direct_gap_eV": 0.32, "least_direct_gap_at": "zone-boundary point k = (0.5, 0.5, 0)", "band_gap_with_spin_orbit_eV": 0.12, "least_direct_gap_with_spin_orbit_eV": 0.32}, "structure": {"cell": {"a": 7.759, "b": 10.566, "c": 7.603}, "sites": [["Bi", "4a", 0.0443, 0, 0], ["Bi", "8c", 0.231, 0.2663, 0.7655], ["Sc", "4a", 0.5089, 0, 0], ["O", "4b", 0, 0.148, 0.25], ["O", "4b", 0, 0.5857, 0.25], ["O", "4b", 0, 0.8496, 0.25], ["O", "8c", 0.1937, 0.3584, 0.0417], ["O", "8c", 0.2146, 0.386, 0.445]], "relaxed_in": "r²SCAN", "starting_structure": "a calculated one from the Alexandria database"}, "ground_state": {"method": "r²SCAN", "program": "dft", "energy_above_hull_meV_per_atom": 91, "band_gap_eV": 0.0, "band_gap_with_spin_orbit_eV": 0.0, "magnetic_order": "none"}, "notes_on_the_results": {"notes": ["The remaining notes are on the crystal's structure and ground state.", "The ground state's bands, in r²SCAN, touch or overlap only slightly, and that functional can close a real gap."], "on_the_method": {"known_error": "In our tests on 27 semiconductors to which it gave under 1 eV, HSE06 missed the measured gap by 0.2 eV on average."}}, "run_times": {"this_property": ["HSE06 single point with band energies, 8 runs (22 atoms): from 52 s (3×3×3 k-mesh, bands at 7 k-points) to 85 s (48 k-points, bands at 6 k-points) on 16 vCPUs (AMD EPYC), summing to 9.5 min.", "HSE06+SOC single point (22 atoms, 36 k-points): 2.8 min on 32 vCPUs (AMD EPYC).", "HSE06+SOC single point with band energies (22 atoms, 36 k-points, bands at 7 k-points): 8.2 min on 32 vCPUs (AMD EPYC).", "Together these used 8.4 vCPU-hours."]}}